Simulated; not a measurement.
{"formula": "Sr4Bi2O", "space_group": "I4mm", "property": "quasiparticle band gap", "method": {"name": "G₀W₀ from r²SCAN, without phonons or spin–orbit coupling, but for the values that name the coupling", "program": "dft", "known_error": "In our tests on nine simple compounds of Tl, Pb or Bi, G₀W₀ from r²SCAN was 0.3 eV too wide on average with spin–orbit coupling."}, "notes": ["For the gap with spin–orbit coupling, each band edge is moved as the coupling moves it in r²SCAN.", "The DFT code gives the quasiparticle levels, and our own scripts extrapolate them in plane waves and k-points and interpolate them onto a denser mesh of k-points.", "Coordinates of k are in the reciprocal axes of the conventional cell."], "values": {"band_gap_eV": 1.91, "gap_type": "indirect", "valence_top_at": "Γ", "conduction_bottom_at": "zone-boundary point k = (0, 0, 1)", "least_direct_gap_eV": 2.03, "least_direct_gap_at": "near k = (0, 0, 0.44)", "numerical_error_eV": 0.06, "quasiparticle_weight_at_valence_top": 0.78, "quasiparticle_weight_at_conduction_bottom": 0.78, "gap_between_the_same_states_in_r²SCAN_eV": 1.26, "gap_between_the_same_states_with_bare_exchange_eV": 6.0, "band_gap_with_spin_orbit_eV": 1.41, "least_direct_gap_with_spin_orbit_eV": 1.52}, "structure": {"cell": {"a": 4.995, "c": 17.521}, "sites": [["Sr", "2a", 0, 0, 0], ["Sr", "2a", 0, 0, 0.3353], ["Sr", "4b", 0, 0.5, 0.1631], ["Bi", "2a", 0, 0, 0.5253], ["Bi", "2a", 0, 0, 0.8028], ["O", "2a", 0, 0, 0.1549]], "relaxed_in": "r²SCAN+rVV10", "starting_structure": "a calculated one from the Materials Project"}, "ground_state": {"method": "r²SCAN+rVV10", "program": "dft", "energy_above_hull_meV_per_atom": 0, "band_gap_eV": 1.23, "band_gap_with_spin_orbit_eV": 0.73, "magnetic_order": "none"}, "notes_on_the_results": {"notes": ["G₀W₀ starts from r²SCAN without rVV10, whose gap on this structure is 1.26 eV.", "On 72 k-points, with the screening and the empty bands cut off at 100 eV, G₀W₀'s gap is an unconverged 1.75 eV. Extrapolating the mesh, from 32 and 72 points, changes that by +0.01 eV. Extrapolating the basis, by runs with harder PAW files and cutoffs of up to 260 eV on a coarser mesh, and by a remainder that is fitted to higher cutoffs in small cells, changes it by +0.15 eV. The numerical error is about ±0.06 eV, mostly from the basis."]}, "run_times": {"this_property": ["G₀W₀@r²SCAN quasiparticle energies with their ground state (7 atoms, 32 k-points, 534 bands, 100 eV screening cutoff): 38 s on 4 vCPUs (AMD EPYC).", "G₀W₀@r²SCAN quasiparticle energies with their ground state (7 atoms, 72 k-points, 534 bands, 100 eV screening cutoff): 33 s on 16 vCPUs (AMD EPYC).", "G₀W₀@r²SCAN quasiparticle energies with their ground state, 3 runs (7 atoms, 2×2×2 k-mesh): from 13 s (534 bands, 100 eV screening cutoff) to 41 s (1,098 bands, 165 eV screening cutoff) on 4 vCPUs (AMD EPYC), summing to 76 s.", "G₀W₀@r²SCAN quasiparticle energies with their ground state (7 atoms, 2×2×2 k-mesh, 2,127 bands, 260 eV screening cutoff): 32 s on 16 vCPUs (AMD EPYC).", "r²SCAN+rVV10 single point with band energies (7 atoms, 75 k-points, bands at 15 k-points): 16 s on 4 vCPUs (Intel Xeon Platinum 8175M).", "r²SCAN single point, 2 runs (7 atoms): 8 s (75 k-points) and 10 s (243 k-points) on 4 vCPUs.", "r²SCAN single point with band energies, 4 runs (7 atoms, 75 k-points): from 7 s (bands at 4 k-points) to 18 s (bands at 50 k-points) on 4 vCPUs, summing to 46 s.", "r²SCAN+SOC single point with band energies (7 atoms, 75 k-points, with a search for the band edges over many further k-points): 16 s on 16 vCPUs (Intel Xeon).", "Together these used 35 vCPU-minutes."]}}